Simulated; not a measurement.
{"formula": "K4BeP2", "space_group": "R-3m", "property": "infrared spectrum", "method": {"name": "r²SCAN+rVV10, from the harmonic vibrations at Γ and the Born charges, with the response to a field in r²SCAN", "program": "dft", "known_error": "In our tests of r²SCAN on 200 measured infrared and Raman lines of 41 crystals, half of the frequencies were within 1.6% and nine in ten within 7%, soft ones worst, but no intensity was compared with a measurement."}, "notes": ["By symmetry, the optical modes are 3A1g + 3Eg, seen in Raman spectra alone; and 3A2u + 3Eu, seen in infrared spectra alone.", "Only a few kinds of bond are examined in naming a mode's motion, so it may also stretch others.", "The lines are at their harmonic, transverse frequencies. Stability away from Γ wasn't calculated. Intensities are areas, averaged over directions and for a mole of the formula as it's written. A relative one has the largest as 100, and is null where symmetry forbids the line. Brackets give the direction of the field that is absorbed. Only the main shares of the kinetic energy are given.", "The remaining notes are on the crystal's structure and ground state.", "The gap in r²SCAN+rVV10 is typically 20 to 30% too narrow, by our tests."], "structure": {"cell": {"a": 5.529, "c": 25.056}, "sites": [["K", "6c", 0, 0, 0.2085], ["K", "6c", 0, 0, 0.3761], ["Be", "3a", 0, 0, 0], ["P", "6c", 0, 0, 0.0791]], "relaxed_in": "r²SCAN+rVV10", "starting_structure": "a measured one from the Crystallography Open Database"}, "values": {"infrared_active_lines": 6, "strongest_line_cm-1": 878, "its_intensity_km_per_mol": 769, "total_intensity_km_per_mol": 1712, "highest_polar_longitudinal_frequency_cm-1": 900, "lines": [{"frequency_cm-1": 55, "symmetry": "Eg", "relative_intensity": null, "raman_active": true, "kinetic_energy": "K 58%, P 42%"}, {"frequency_cm-1": 78, "symmetry": "A1g", "relative_intensity": null, "raman_active": true, "kinetic_energy": "K 100%"}, {"frequency_cm-1": 84, "symmetry": "A2u (∥ c)", "relative_intensity": 10, "raman_active": false, "kinetic_energy": "K 71%, P 25%"}, {"frequency_cm-1": 107, "symmetry": "Eu (⊥ c)", "relative_intensity": 3, "raman_active": false, "kinetic_energy": "K 96%"}, {"frequency_cm-1": 123, "symmetry": "Eg", "relative_intensity": null, "raman_active": true, "kinetic_energy": "K 91%"}, {"frequency_cm-1": 123, "symmetry": "A1g", "relative_intensity": null, "raman_active": true, "kinetic_energy": "K 100%"}, {"frequency_cm-1": 147, "symmetry": "A2u (∥ c)", "relative_intensity": 32, "raman_active": false, "kinetic_energy": "K 60%, P 35%"}, {"frequency_cm-1": 162, "symmetry": "Eu (⊥ c)", "relative_intensity": 74, "raman_active": false, "kinetic_energy": "P 65%, K 33%", "motion": "shifts BeP₂ groups"}, {"frequency_cm-1": 162, "symmetry": "Eg", "relative_intensity": null, "raman_active": true, "kinetic_energy": "K 52%, P 48%"}, {"frequency_cm-1": 347, "symmetry": "Eu (⊥ c)", "relative_intensity": 3, "raman_active": false, "kinetic_energy": "Be 93%", "motion": "bends BeP₂ groups"}, {"frequency_cm-1": 374, "symmetry": "A1g", "relative_intensity": null, "raman_active": true, "kinetic_energy": "P 100%", "motion": "stretches Be–P symmetrically"}, {"frequency_cm-1": 878, "symmetry": "A2u (∥ c)", "relative_intensity": 100, "raman_active": false, "kinetic_energy": "Be 87%", "motion": "stretches Be–P antisymmetrically"}]}, "ground_state": {"method": "r²SCAN+rVV10", "program": "dft", "energy_above_hull_meV_per_atom": 0, "magnetic_order": "none"}, "notes_on_the_results": {"notes": ["The Born charges, as means over directions and each element's atoms, are 0.99 for K, 0.28 for Be and −2.11 for P. A line's dipole needn't follow from the mean Born charges, since their principal values run from 0.71 to 1.28 for K, from −0.58 to 1.99 for Be and from −2.99 to −1.67 for P."]}, "run_times": {"this_property": ["r²SCAN+rVV10 finite-difference Γ-point phonons with their ground state (7 atoms, 108 k-points): 17 s on 16 vCPUs (AMD EPYC).", "r²SCAN DFPT permittivity and Born charges with their ground state (7 atoms, 108 k-points, further k-points of its own for the field's response): 9 s on 16 vCPUs (AMD EPYC).", "Together these used 6.9 vCPU-minutes."]}}